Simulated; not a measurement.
{"formula": "SrMgAu2Zn", "space_group": "I-4m2", "property": "electric field gradients and quadrupole couplings", "method": {"name": "r²SCAN", "program": "dft", "known_error": "These runs use's own PAW data, which differ from the ground state's."}, "notes": ["The gradients are for atoms at rest. Vzz is the tensor's principal value of largest size. A coupling is the size of eQVzz/h, for the isotope's tabulated quadrupole moment Q (Stone, IAEA, INDC(NDS)-0833, 2021).", "Spin–orbit coupling is left out, which can move the gradients at and beside Au. In our tests it moved some heavy elements' by next to nothing, and Bi's in Bi₂Se₃ by over half."], "caution": "Some of these results are doubtful; see the notes after them.", "structure": {"cell": {"a": 4.258, "c": 12.293}, "sites": [["Sr", "2a", 0, 0, 0], ["Mg", "2c", 0, 0.5, 0.25], ["Au", "4e", 0, 0, 0.3843], ["Zn", "2d", 0, 0.5, 0.75]], "relaxed_in": "r²SCAN", "starting_structure": "a calculated one from the Open Quantum Materials Database"}, "values": {"sites": {"Sr": {"Vzz_1e21_V_per_m2": 3.8, "asymmetry": 0.0, "isotope": "87Sr", "quadrupole_coupling_size_MHz": 28.0, "highest_NQR_line_MHz": 4.67}, "Mg": {"Vzz_1e21_V_per_m2": -0.17, "asymmetry": 0.0, "isotope": "25Mg", "quadrupole_coupling_size_MHz": 0.821, "highest_NQR_line_MHz": 0.246}, "Au": {"Vzz_1e21_V_per_m2": -16.5, "asymmetry": 0.63, "Vzz_axis": "along c (towards a neighbouring Au)", "isotope": "197Au", "quadrupole_coupling_size_MHz": 218, "highest_NQR_line_MHz": 116}, "Zn": {"Vzz_1e21_V_per_m2": null}}}, "ground_state": {"method": "r²SCAN", "program": "dft", "energy_above_hull_meV_per_atom": 8, "magnetic_order": "none"}, "notes_on_the_results": {"notes": ["In 10²¹ V/m², Vzz comes out as −0.4 (asymmetry 0.00) at Zn. That isn't given as a value, since it changes much with the k-points.", "By Löwdin's projections in the DFT code, Au's d orbitals hold 9.77 electrons, and dxy + dx²−y² − (dxz + dyz)/2 − dz² is 0.00, with z along the axis of Vzz. These counts move charge from anions to cations, so they compare only between sites with like neighbours, and to about 0.03 electron. A positive imbalance makes Vzz more positive, but uneven p orbitals, which aren't counted, often outweigh it.", "The gradient at Au is less sure than the known error says. Those of linear gold(I) were 11 to 38% too small, and those of square-planar gold(III) up to 1.9 mm/s off, most of all where the measured one is near zero.", "At Sr and Mg, a coarser mesh of k-points may change the gradient by up to a quarter, or by 0.04 × 10²¹ V/m² where it is small."]}, "run_times": {"this_property": ["r²SCAN single point with electric field gradients (5 atoms, 4,000 k-points): 72 s on 4 vCPUs (Intel Xeon).", "r²SCAN single point with electric field gradients on a coarser k-mesh as a check (5 atoms, 1,728 k-points): 33 s on 4 vCPUs (Intel Xeon).", "r²SCAN single point (5 atoms, 800 k-points): 17 s on 4 vCPUs (AMD EPYC).", "Together these used 8.1 vCPU-minutes."]}}